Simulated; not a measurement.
{"formula": "GeS", "space_group": "P2_12_12_1", "property": "band gap", "method": {"name": "HSE06, without phonons or spin–orbit coupling, but for the values that name the coupling", "program": "dft", "known_error": "In our tests on 150 semiconductors to which it gave 1 to 4 eV, HSE06 missed the measured gap by 0.3 eV on average, and was up to about 1 eV too narrow in ionic ones."}, "notes": ["HSE06's band edges were sought on its k-mesh, at points where the ground state's bands lie at or near their edges, and where its own levels pointed to a narrower gap. So a place that symmetry doesn't fix is usually taken from those bands, and is only rough.", "Coordinates of k are in the reciprocal axes of the conventional cell."], "values": {"band_gap_eV": 1.75, "gap_type": "indirect", "valence_top_at": "near k = (0, 0.33, 0)", "conduction_bottom_at": "near k = (0, 0.49, 0)", "least_direct_gap_eV": 1.79, "least_direct_gap_at": "near k = (0, 0.42, 0)", "band_gap_with_spin_orbit_eV": 1.73}, "measured": ["Measured on GeS (Pnma): band gap 1.6 eV.", "Measured on GeS (phase not stated): band gap 1.65 eV (indirect, bulk).", "Measured on GeS (Pnma): band gap 1.77 eV (298 K).", "Measured on GeS (Pnma): smallest direct gap 1.6 eV (single crystal, room-temperature absorption).", "Measured on GeS (Pnma): smallest direct gap 1.59 eV (single crystal, 295 K, photoreflectance)."], "structure": {"cell": {"a": 5.689, "b": 5.739, "c": 11.359}, "sites": [["Ge", "4a", 0.2309, 0.1453, 0.2509], ["Ge", "4a", 0.2343, 0.4844, 0.971], ["S", "4a", 0.1846, 0.5803, 0.2615], ["S", "4a", 0.1886, 0.8989, 0.544]], "relaxed_in": "r²SCAN", "starting_structure": "a calculated one from the Alexandria database"}, "ground_state": {"method": "r²SCAN", "program": "dft", "energy_above_hull_meV_per_atom": 95, "band_gap_eV": 1.38, "magnetic_order": "none"}, "notes_on_the_results": {"notes": ["At their nearest, the two edges' k-points lie 0.17 Å⁻¹ apart.", "The gap with spin–orbit coupling is HSE06's, less the 0.02 eV that the coupling takes from the gap in r²SCAN on this structure.", "The remaining notes are on the crystal's structure and ground state.", "Another structure of this formula, a measured one (COD 2107064) in space group Pnma, whose strongest bonds, judged by their lengths, form layers, lies 51 meV per atom below the crystal."]}, "run_times": {"this_property": ["HSE06 single point with band energies (16 atoms, 75 k-points, bands at 5 k-points): 43 s on 16 vCPUs (AMD EPYC).", "r²SCAN+SOC single point with band energies (16 atoms, 24 k-points, with a search for the band edges over many further k-points): 99 s on 16 vCPUs (AMD EPYC).", "Together these used 38 vCPU-minutes.", "Of these, the runs added for a study of the band edges with spin–orbit coupling (methods run: r²SCAN+SOC) used 26 vCPU-minutes.", "A calculation may also rest on runs that weren't added for it."]}}